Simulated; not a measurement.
{"formula": "C16H16HgN2O8S2", "space_group": "P-1", "property": "refractive index and optical absorption", "method": {"name": "r²SCAN+rVV10 by independent particles, moved to HSE06's gap, without excitons, local fields, phonons or spin–orbit coupling", "program": "dft", "known_error": "In our tests on three crystals of molecules or rare-gas atoms the refractive index was 6 to 9% too high, partly because their relaxed cells are denser than the measured ones."}, "notes": ["Local fields, which are strong in a molecule or a molecular ion, would lower the index most along its bonds, and can halve the birefringence, though they hardly changed a carbonate's. If p, d or f levels of Hg form a band edge, spin–orbit coupling mixes them, which can brighten a weak or forbidden transition, though not one that parity forbids, and can shrink the spread between polarisations.", "The onsets rest on HSE06's gap, which is too narrow in such crystals, and leave out excitons, which lower a real edge and so take back much of that error, or reverse it. In our two tests, that gap lay 0.3 and 0.4 eV above the measured edge of absorption.", "Coordinates of k are in the reciprocal axes of the conventional cell.", "The remaining notes are on the crystal's structure and ground state.", "In a crystal of molecules, the gap in r²SCAN+rVV10 was typically 35 to 45% narrower than by G₀W₀ in our tests."], "values": {"refractive_index_at_long_wavelengths": 1.85, "electronic_permittivity": 3.41, "refractive_index_at_589_nm": 1.9, "refractive_index_at_589_nm_by_polarisation": {"at 33° from a": 1.63, "at 56° from b": 1.95, "at 34° from b": 2.1}, "birefringence_at_long_wavelengths": 0.417, "birefringence_at_589_nm": 0.473, "abbe_number": 20, "onset_of_direct_absorption_at_1_per_μm_eV": 3.88, "onset_above_band_gap_eV": 0.17, "onset_of_direct_absorption_at_10_per_μm_eV": 4.45, "direct_absorption_at_589_nm_per_μm": 0, "efficiency_of_an_ideal_solar_cell_0.5_μm_thick_by_direct_absorption_percent": 0.2}, "structure": {"cell": {"a": 7.587, "b": 8.183, "c": 7.906, "alpha": 78.08, "beta": 70.83, "gamma": 85.08}, "sites": [["N", "2i", 0.0692, 0.8266, 0.6736], ["H", "2i", 0.0467, 0.4018, 0.8422], ["H", "2i", 0.0638, 0.3186, 0.6435], ["H", "2i", 0.0961, 0.5152, 0.2972], ["H", "2i", 0.2199, 0.4579, 0.0265], ["H", "2i", 0.2983, 0.1864, 0.4573], ["H", "2i", 0.3203, 0.4893, 0.4677], ["H", "2i", 0.394, 0.9561, 0.3412], ["H", "2i", 0.4323, 0.3401, 0.7754], ["Hg", "1a", 0, 0, 0], ["C", "2i", 0.0284, 0.627, 0.2437], ["C", "2i", 0.3216, 0.5386, 0.9198], ["C", "2i", 0.335, 0.7052, 0.9267], ["C", "2i", 0.4033, 0.2665, 0.3533], ["C", "2i", 0.4162, 0.4329, 0.3592], ["C", "2i", 0.4448, 0.471, 0.7766], ["C", "2i", 0.4724, 0.8054, 0.7873], ["C", "2i", 0.4878, 0.9843, 0.7735], ["O", "2i", 0.0511, 0.2298, 0.1758], ["O", "2i", 0.121, 0.7444, 0.5501], ["O", "2i", 0.137, 0.9683, 0.6516], ["O", "2i", 0.3785, 0.0676, 0.8764], ["S", "2i", 0.196, 0.7874, 0.1201]], "relaxed_in": "r²SCAN+rVV10", "starting_structure": "a measured one from the Crystallography Open Database"}, "ground_state": {"method": "r²SCAN+rVV10", "program": "dft", "energy_above_hull_meV_per_atom": 429, "magnetic_order": "none"}, "notes_on_the_results": {"notes": ["Every transition is moved up by 1.17 eV, which makes the least direct gap 3.76 eV, as in HSE06. The band gap in HSE06 is 3.71 eV, and without phonons nothing is absorbed between the two.", "The transition across r²SCAN+rVV10's least direct gap, at a point near k = (0.03, −0.27, 0.19), is weak: its Kane energy 2|p|²/m is 0.01 eV, as a mean over polarisations. The first transition at that point whose mean Kane energy is 1 eV or more lies 1.28 eV higher.", "Some polarisation reaches 1 per μm at 3.84 eV, and each has done so by 4.20 eV. But they don't all reach it at once until 4.47 eV.", "Up to 11 eV, the mean ε₂, smoothed by 0.1 eV, has peaks of 6.2 at 5.1 eV, 4.9 at 6.8 eV and 1.3 at 9.1 eV.", "The remaining notes are on the crystal's structure and ground state.", "Its volume ends 6% smaller than in the measured structure from which it began. The calculation leaves out thermal and zero-point expansion."]}, "run_times": {"this_property": ["HSE06 single point with band energies (45 atoms, 3×3×3 k-mesh, bands at 8 k-points): 60 s on 32 vCPUs (Intel Xeon).", "r²SCAN+rVV10 single point with independent-particle optics (45 atoms, 48 k-points, 195 bands, k·p interpolation between the k-points): 52 s on 16 vCPUs (Intel Xeon).", "r²SCAN+rVV10 single point with independent-particle optics (45 atoms, 48 k-points, 1 k-point for the optics, 64 empty bands): 56 s on 16 vCPUs (Intel Xeon).", "Together these used 61 vCPU-minutes."]}}